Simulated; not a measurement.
{"formula": "Sc2Al", "space_group": "P6_3/mmc", "property": "relaxed structure and ground state", "method": {"name": "PBE", "program": "dft", "in_general": "The crystal is relaxed with density functional theory in a plane-wave PAW code, using PBE, a GGA functional, with spin. DFT starts from a learned potential's guess (PET-MAD or PET-OMat) where that lies near the starting structure, and from the starting structure too where the guess goes far. A few collinear magnetic orders are tried wherever a moment survives, and the relaxation keeps the starting symmetry unless such an order lowers it. All this is at 0 K, for perfectly ordered crystals, without zero-point energy, spin–orbit coupling, a Hubbard U or long-range dispersion forces."}, "structure": {"cell": {"a": 4.898, "c": 6.16}, "sites": [["Sc", "2a", 0, 0, 0], ["Sc", "2c", "1/3", "2/3", 0.25], ["Al", "2d", "1/3", "2/3", 0.75]], "relaxed_in": "PBE", "starting_structure": "a calculated one from the Materials Project", "before_relaxation": {"space_group": "P6_3/mmc", "cell": {"a": 4.893, "c": 6.161}, "sites": [["Sc", "2a", 0, 0, 0], ["Sc", "2c", "1/3", "2/3", 0.25], ["Al", "2d", "1/3", "2/3", 0.75]]}}, "values": {"volume_Å3_per_atom": 21.33, "density_g_per_cm3": 3.03, "formation_energy_eV_per_atom": -0.351, "band_gap_eV": 0.0, "magnetic_order": "none"}, "notes_on_the_results": {"notes": ["Relaxed Sc₂Al: space group P6_3/mmc, 6 atoms in the primitive cell, 21.33 Å³ per atom, 3.03 g/cm³", "Neighbours: Sc1 has 8 Sc (2 at 3.08 and 6 at 3.22 Å) and 6 Al at 3.22 Å. Sc2 has 5 Al (3 at 2.83 and 2 at 3.08 Å) and 6 Sc at 3.22 Å. Al has 11 Sc (3 at 2.83, 2 at 3.08 and 6 at 3.22 Å).", "Formation energy: −0.351 eV per atom, from hcp Sc (space group P6_3/mmc) and fcc Al (space group Fm-3m).", "Magnetism: no moments. No lower state came from starting with parallel or opposed spins. The first, coarse run had moments, which died in the relaxation.", "Band gap (PBE): none, so it is a metal. The density of states at the Fermi level, averaged over about 0.1 eV, is 1.36 per eV per atom."]}, "run_times": {"this_calculation": ["PBE single point, 17 runs: from 4 s (6 atoms, 100 k-points, spin-polarised) to 37 s (12 atoms, 192 k-points, spin-polarised, light settings) on 4 vCPUs (AMD EPYC), summing to 2.9 min.", "PBE relaxation, 2 runs (6 atoms, 384 k-points, spin-polarised, 4 steps): 10 to 11 s each on 4 vCPUs (AMD EPYC).", "PBE single point with band energies (6 atoms, 448 k-points, bands at 162 k-points): 14 s on 4 vCPUs (AMD EPYC).", "Together these used 14 vCPU-minutes."]}}